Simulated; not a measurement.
{"formula": "CsBaNbO4", "space_group": "P2_1/m", "property": "refractive index and optical absorption", "method": {"name": "r²SCAN+rVV10 by independent particles, moved to HSE06's gap, without excitons, local fields, phonons or spin–orbit coupling", "program": "dft", "known_error": "In our tests on 54 crystals with direct gaps over 1.2 eV, it missed the refractive index measured below the gap by 3% on average, while Abbe numbers were about a quarter too high, and absorption near the edge was often only half the measured."}, "notes": ["The onsets share the error of HSE06's gap. In our tests on 35 oxides of early transition metals to which it gave over 4 eV, HSE06's gap was always wider than the measured one, mostly an edge of absorption, by 1.0 eV on average.", "The remaining notes are on the crystal's structure and ground state.", "In a wide-gap oxide of Ti, V, Nb, Ta, Mo or W, the gap in r²SCAN+rVV10 is typically 0 to 15% below the measured edge of absorption, by our tests."], "values": {"refractive_index_at_long_wavelengths": 1.75, "electronic_permittivity": 3.06, "refractive_index_at_589_nm": 1.77, "refractive_index_at_589_nm_by_polarisation": {"along b": 1.75, "perpendicular to the ab plane": 1.76, "along a": 1.81}, "birefringence_at_long_wavelengths": 0.061, "birefringence_at_589_nm": 0.065, "abbe_number": 42, "onset_of_direct_absorption_at_1_per_μm_eV": 6.2, "onset_above_band_gap_eV": 0.27, "onset_of_direct_absorption_at_10_per_μm_eV": 6.68, "direct_absorption_at_589_nm_per_μm": 0, "efficiency_of_an_ideal_solar_cell_0.5_μm_thick_by_direct_absorption_percent": 0.0}, "structure": {"cell": {"a": 6.715, "b": 6.341, "c": 7.913, "beta": 106.93}, "sites": [["Cs", "2e", 0.2042, 0.25, 0.4306], ["Ba", "2e", 0.2857, 0.25, 0.9359], ["Nb", "2e", 0.7528, 0.25, 0.8309], ["O", "2e", 0.9366, 0.25, 0.0541], ["O", "2e", 0.9172, 0.25, 0.6796], ["O", "4f", 0.4258, 0.5209, 0.1913]], "relaxed_in": "r²SCAN+rVV10", "starting_structure": "a calculated one from the Alexandria database"}, "ground_state": {"method": "r²SCAN+rVV10", "program": "dft", "energy_above_hull_meV_per_atom": 109, "magnetic_order": "none"}, "notes_on_the_results": {"notes": ["Every transition is moved up by 1.01 eV, which makes the least direct gap 5.96 eV, as in HSE06. The band gap in HSE06 is 5.92 eV, and without phonons nothing is absorbed between the two.", "The transition across r²SCAN+rVV10's least direct gap, at Γ, is weak: its Kane energy 2|p|²/m is 0.53 eV, as a mean over polarisations. The first transition at that point whose mean Kane energy is 1 eV or more lies 1.10 eV higher.", "Some polarisation reaches 1 per μm at 5.99 eV, and at 6.47 eV all of them do, a spread of 0.48 eV. The first polarisation lies along b and the last at 37° from a, 90° apart.", "Up to 13 eV, the mean ε₂, smoothed by 0.1 eV, has peaks of 3.7 at 7.2 eV and 5.4 at 9.0 eV."]}, "run_times": {"this_property": ["HSE06 single point with band energies (14 atoms, 3×3×3 k-mesh, bands at 8 k-points): 19 s on 16 vCPUs (Intel Xeon).", "r²SCAN+rVV10 single point with independent-particle optics (14 atoms, 60 k-points, 30-point k-mesh for the optics, 137 bands, k·p interpolation between the k-points): 76 s on 4 vCPUs (Intel Xeon).", "r²SCAN+rVV10 single point with independent-particle optics (14 atoms, 60 k-points, 1 k-point for the optics, 55 empty bands): 61 s on 4 vCPUs (Intel Xeon).", "Together these used 14 vCPU-minutes."]}}